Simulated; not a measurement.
{"material": "PbI₂ on WSeTe", "family": "stacked monolayers of unlike semiconductors", "design": {"first": "WSeTe", "second": "PbI2"}, "what": "The band offsets of one monolayer on another. The barrier for an electron is the second sheet's conduction edge less the first's, and for a hole the first's valence edge less the second's. Where a sheet's two faces are of different elements, the one named last faces the other sheet. A polar sheet's free structure may be given either way up. No sheet's stability was tested. Structures are Cartesian, in Å.", "method": "The programs are VASP 6.6.1 (our patched build r9) and our DFT code, both without spin polarisation. Each free sheet is relaxed in r²SCAN+rVV10 in VASP, within its structure type, after a rough relaxation in PBEsol. Its band edges against the vacuum are from HSE06 in VASP, plus a shift by spin–orbit coupling. Its r²SCAN edges, which are given for comparison, are also VASP's, without the coupling. For WSeTe, the spin–orbit shift is from r²SCAN in VASP. The rise in the vacuum level across WSeTe is from HSE06 in VASP, without the coupling. For PbI₂, the spin–orbit shift is the difference between HSE06's bands with and without the coupling, in our DFT code. That sheet's bands are then interpolated onto a finer k-mesh, with the help of r²SCAN's bands with the coupling, also from our DFT code. A slightly strained common cell gives the spacing, the binding and the dipole that joining makes, which is added to the offsets. The stack is relaxed in r²SCAN+rVV10 in VASP, with no dipole correction. Its binding and dipole are from single points in r²SCAN+rVV10 in our DFT code, with a dipole correction and without spin–orbit coupling. The common cell stands for a twisted or incommensurate stack, on which the spacing and binding depend. The sheets' mixing of states and screening of each other are left out, as are excitons, and an alloy is one ordered cell. The check against measurements used only VASP, with spin–orbit shifts from r²SCAN, so the steps in our DFT code are untested against measurement.", "check_against_measurements": {"summary": "No barrier for electrons was scored against a measurement in this family. Five between dichalcogenides of Mo, W or Pt were missed by 0.07 eV on average (Baranowski 2017, Li 2021, Catanzaro 2023, Zhao 2024, Zhang 2025). The one that was found for another sheet, from MoS₂ into BN, is converted from two measurements for holes that disagree (Xing 2020, Huberich 2026), and the calculation is 1.3 eV under their mean. The barrier for holes failed its check, mostly through doubtful measurements that it missed by up to 2.8 eV, as from WSe₂ into SnS₂ (Zribi 2019). It was 0.4 to 0.5 eV too small into BN from three dichalcogenides (Ulstrup 2019, Sushko 2020, Magorrian 2022), and 0.4 too large from MoSe₂ into PbI₂ (Xiao 2020). From WS₂ into GaS it is 0.97 eV, against 0.58 for stoichiometric GaS and 0.92 for a sulphur-poor film (Lu 2021). The least change below is a guess from those misses. No binding energy was checked.", "properties": {"barrier for electrons": {"bar": "unchecked", "least_change_taken_as_resolved": "0.6 eV"}}, "failed": {"barrier for holes": "an error in a change of 1.12 eV, against a bar of 0.35 and 1.07 for predicting no change, mostly through three doubtful measurements among nine"}}, "first": {"name": "WSeTe", "formula": "WTeSe", "structure_type": "trigonal prisms, like MoS₂", "edges_against_the_facing_vacuum_eV": {"r2SCAN": {"valence": -4.731, "conduction": -3.255}, "HSE06": {"valence": -4.903, "conduction": -3.104}, "HSE06_with_spin_orbit_shift": {"valence": -4.648, "conduction": -3.154}}, "edges_in_this_cell's_zone": ["K", "K"], "gap_eV": 1.493, "least_direct_gap_eV": 1.493, "vacuum_rise_from_far_to_facing_side_eV": -0.772, "before_relaxing": {"symbols": ["Se", "W", "Te"], "cell": [[3.3667, 0.0, 0.0], [-1.68335, 2.915648, 0.0], [0.0, 0.0, 17.626594]], "positions": [[-0.0, 1.943765, 7.0], [0.0, 0.0, 8.681272], [-0.0, 1.943765, 10.626594]]}, "relaxed": {"symbols": ["Se", "W", "Te"], "cell": [[3.420132, 0.0, 0.0], [-1.710066, 2.961921, 0.0], [0.0, 0.0, 17.471381]], "positions": [[-0.0, 1.974614, 7.0], [-0.0, 0.0, 8.614194], [-0.0, 1.974614, 10.471381]]}}, "second": {"name": "PbI2", "formula": "PbI2", "structure_type": "octahedra, like CdI₂", "edges_against_the_facing_vacuum_eV": {"r2SCAN": {"valence": -6.648, "conduction": -3.652}, "HSE06": {"valence": -6.923, "conduction": -3.611}, "HSE06_with_spin_orbit_shift": {"valence": -6.747, "conduction": -4.297}}, "edges_in_this_cell's_zone": ["0.29 Å⁻¹ from Γ", "Γ"], "gap_eV": 2.45, "least_direct_gap_eV": 2.702, "vacuum_rise_from_far_to_facing_side_eV": 0.0, "before_relaxing": {"symbols": ["I", "Pb", "I"], "cell": [[4.4902, 0.0, 0.0], [-2.2451, 3.888627, 0.0], [0.0, 0.0, 17.543427]], "positions": [[0.0, 2.592418, 7.0], [0.0, 0.0, 8.771713], [2.2451, 1.296209, 10.543427]]}, "relaxed": {"symbols": ["I", "Pb", "I"], "cell": [[4.564774, 0.0, 0.0], [-2.282387, 3.95321, 0.0], [0.0, 0.0, 17.767776]], "positions": [[-0.0, 2.635473, 7.0], [-0.0, 0.0, 8.883888], [2.282387, 1.317737, 10.767776]]}}, "alignment": "type II, with electrons in PbI₂ and holes in WSeTe, 0.34 eV apart", "barriers_from_first_into_second_eV": {"electron": -1.154, "hole": 2.111}, "stack": {"principal_strains": [[0.0045, 0.0045], [-0.0044, -0.0044]], "spacing_A": 3.847, "rigid_binding_meV_per_A2": 11.89, "rise_of_second_sheet_by_the_dipole_eV": -0.012, "before_relaxing": {"symbols": ["Se", "W", "Te", "Se", "W", "Te", "Se", "W", "Te", "Se", "W", "Te", "Se", "W", "Te", "Se", "W", "Te", "Se", "W", "Te", "I", "Pb", "I", "I", "Pb", "I", "I", "Pb", "I", "I", "Pb", "I"], "cell": [[9.089272, 0.0, 0.0], [-4.544636, 7.871541, 0.0], [0.0, 0.0, 24.866157]], "positions": [[3.895403, 0.749671, 7.0], [5.843104, 1.124506, 8.614194], [3.895403, 0.749671, 10.471381], [3.246169, 4.123188, 7.0], [5.19387, 4.498024, 8.614194], [3.246169, 4.123188, 10.471381], [0.649234, 1.874176, 7.0], [2.596935, 2.249012, 8.614194], [0.649234, 1.874176, 10.471381], [2.596935, 7.496706, 7.0], [0.0, 0.0, 8.614194], [2.596935, 7.496706, 10.471381], [0.0, 5.247694, 7.0], [1.947701, 5.622529, 8.614194], [0.0, 5.247694, 10.471381], [6.492338, 2.998682, 7.0], [-0.649234, 3.373518, 8.614194], [6.492338, 2.998682, 10.471381], [-3.246169, 6.3722, 7.0], [-1.298467, 6.747035, 8.614194], [-3.246169, 6.3722, 10.471381], [0.31, 2.793847, 17.866157], [-1.962318, 4.105771, 15.982269], [7.126955, 1.481923, 14.098381], [4.854636, 2.793847, 17.866157], [2.582318, 4.105771, 15.982269], [2.582318, 1.481923, 14.098381], [-1.962318, 6.729618, 17.866157], [0.31, 0.17, 15.982269], [4.854637, 5.417694, 14.098381], [2.582318, 6.729618, 17.866157], [4.854636, 0.17, 15.982269], [0.31, 5.417694, 14.098381]]}, "relaxed": {"symbols": ["Se", "W", "Te", "Se", "W", "Te", "Se", "W", "Te", "Se", "W", "Te", "Se", "W", "Te", "Se", "W", "Te", "Se", "W", "Te", "I", "Pb", "I", "I", "Pb", "I", "I", "Pb", "I", "I", "Pb", "I"], "cell": [[9.089272, 0.0, 0.0], [-4.544636, 7.871541, 0.0], [0.0, 0.0, 25.089871]], "positions": [[3.895903, 0.751643, 7.003571], [5.843781, 1.124316, 8.613392], [3.898688, 0.747264, 10.464198], [3.247008, 4.122088, 7.004482], [5.193484, 4.498369, 8.613825], [3.244603, 4.122695, 10.468744], [0.649917, 1.8735, 7.004011], [2.596931, 2.249341, 8.614951], [0.647154, 1.875018, 10.466646], [2.597223, 7.496924, 7.003945], [-0.00034, 0.000459, 8.612137], [2.59676, 7.493679, 10.466123], [0.000326, 5.247206, 7.0], [1.948982, 5.621058, 8.610376], [-0.002483, 5.246497, 10.450698], [6.49063, 2.998382, 7.003697], [-0.651174, 3.372203, 8.609197], [6.491488, 3.001739, 10.46528], [-3.247143, 6.372265, 7.00325], [-1.297606, 6.748839, 8.607493], [-3.242456, 6.375292, 10.461714], [0.309443, 2.793089, 18.089534], [-1.962883, 4.105178, 16.204379], [7.127729, 1.481373, 14.30715], [4.855308, 2.794063, 18.089871], [2.582611, 4.106114, 16.203694], [2.58068, 1.483787, 14.307465], [-1.962318, 6.729841, 18.089356], [0.309543, 0.170745, 16.203367], [4.852505, 5.414582, 14.308483], [2.58259, 6.730077, 18.089584], [4.854866, 0.16967, 16.204098], [0.313161, 5.419666, 14.319565]]}}, "run_times": ["HSE06 bands of a free sheet in our DFT code, on 12×12 k-points (3 atoms): 80 s on 16 vCPUs (Intel Xeon).", "HSE06 bands of a free sheet with spin–orbit coupling in our DFT code, on 12×12 k-points (3 atoms): 552 s on 16 vCPUs (Intel Xeon).", "r²SCAN bands of a free sheet with spin–orbit coupling in our DFT code, on 24×24 k-points (3 atoms): 36 s on 16 vCPUs (Intel Xeon).", "single point in r²SCAN+rVV10, in our DFT code, 3 runs (12 to 33 atoms): 18 to 53 s each on 8 vCPUs (AMD EPYC, Intel Xeon)."]}